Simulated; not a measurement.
{"formula": "Ag2AuSn", "space_group": "I-4m2", "property": "optical response and colour of a metal", "method": {"name": "r²SCAN", "program": "dft", "known_error": "In our tests on 21 metals, its reflectance near 633 nm missed the measured one by 4 percentage points in the median, but by 19 to 28 in copper, TiN and AuAl₂, and in an earlier test by 38 in VN."}, "notes": ["The spectrum is that of independent particles, without local fields or spin–orbit coupling. The free electrons' damping isn't calculated, but taken as 0.1 eV. The transitions between bands are smeared by 0.1 eV, and their lifetimes, which would smooth peaks and dips, are left out.", "A reflectance is a flat surface's at normal incidence, and the colour is that of its mirror reflection in daylight. They and ε are means over polarisations. The film is free-standing and has that mean ε, and the sunlight is AM1.5G. The sphere is far smaller than the wavelength, and a value for a range is a mean over photon energy.", "r²SCAN puts the filled d bands of Ag and Au too high, so any transitions from them begin too low, in a true metal by some tenths of an eV.", "The lowest plasmon is taken as the first energy at which ε₁ rises through zero with an ε₂ under 2, or under 5 if that zero is sharp. The strongest peak of energy loss can lie far higher. Over 8 eV ε₁ often grazes zero, so the plasmon can be many eV wide, and another zero could have counted. Its energy hasn't been tested against measurement."], "structure": {"cell": {"a": 4.37, "c": 7.936}, "sites": [["Ag", "2a", 0, 0, 0], ["Ag", "2c", 0, 0.5, 0.25], ["Au", "2b", 0, 0, 0.5], ["Sn", "2d", 0, 0.5, 0.75]], "relaxed_in": "r²SCAN", "starting_structure": "a calculated one from the Alexandria database"}, "values": {"unscreened_plasma_energy_of_free_electrons_eV": 6.22, "least_unscreened_plasma_energy_over_polarisations_eV": 5.73, "polarisation_of_plasmon_and_onset": "across c", "lowest_plasmon_eV": 10.05, "interband_onset_eV": null, "reflectance_percent": {"450 nm": 68, "550 nm": 65, "633 nm": 68, "650 nm": 68}, "permittivity_at_633_nm": {"ε1": -13, "ε2": 19}, "interband_ε2": {"0.5 eV": 73, "0.75 eV": 73, "1 eV": 54, "1.25 eV": 33, "1.5 eV": 25, "2 eV": 19, "3 eV": 10, "5 eV": 4.2}, "plasmonic_quality_−ε1/ε2_at_633_nm": 0.67, "colour_CIELAB": {"L*": 85, "a*": 2, "b*": -1, "C*": 2}, "sunlight_absorbed_by_an_opaque_piece_percent": 27, "daylight_through_a_10_nm_film_percent": 22, "width_of_hyperbolic_range_eV": 0.0, "absorption_of_a_small_sphere_in_water_um2_per_um3": {"400 to 700 nm": 13, "700 to 1350 nm": 3.5}, "mean_interband_ε2_from_800_to_2500_nm": 52}, "ground_state": {"method": "r²SCAN", "program": "dft", "energy_above_hull_meV_per_atom": 57, "magnetic_order": "none"}, "notes_on_the_results": {"notes": ["The free electrons' plasma energy is 6.22 eV (6.4 across c and 5.7 along c). The plasmon is given for light polarised across c, where the crystal conducts best. With the transitions between bands, the lowest plasmon lies at 10.05 eV, where that polarisation's ε₁ rises through zero and ε₂, with the free electrons' part, is 1.9.", "Up to 8 eV, the mean ε₂ of the transitions between bands has a local peak of 75 at 0.6 eV. For light polarised across c, the ε₂ of the transitions between bands is already over 1 at 0.3 eV, the lowest energy that is looked at, so no onset is given. A clear window, in which it stays under 1 just above the plasmon, is looked for only where the plasmon lies under 5 eV.", "At 633 nm, by axis, ε is −9.1 + 18i across c and −21 + 22i along c. Depending on the polarisation, it reflects 64% across c and 76% along c, a contrast of 12 points.", "The absorption of a small sphere of it in water has no strong, clear peak between 0.5 and 5 eV, but rises to 111 μm² per μm³ by 5 eV. The sphere's plasmon needs ε₁ near −3.5 and a small ε₂."]}, "run_times": {"this_property": ["r²SCAN single point with independent-particle optics (4 atoms, 800 k-points, 400-point k-mesh for the optics, 59 bands, k·p interpolation between the k-points): 36 s on 4 vCPUs (AMD EPYC)."]}}